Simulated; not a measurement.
{"formula": "LiV(PO4)F", "space_group": "P-1", "property": "effective masses", "method": {"name": "r²SCAN+U without spin–orbit coupling or phonons, as the bare bands' conductivity masses, averaged over each edge's carriers at 300 K", "program": "The DFT code and BoltzTraP2 26.3.1"}, "notes": ["A carrier's mass is the harmonic mean over directions.", "The distance to the next band is the least at one k-point, among the states within 0.1 eV of the edge.", "A density-of-states mass is that of one band with both spins which would hold as many carriers.", "The moments are held in their order, which a real crystal may have lost at 300 K. Another order, even of nearly the same energy, can halve or double a heavy mass.", "Values are capped at 50 mₑ. A heavier mass is only rough, and the interpolation's noise can make it far too light.", "These masses can depend strongly on the U, and with the same U two codes differed by a quarter in one of our tests. Real carriers in such a crystal may hop as small polarons, which are left out.", "Coordinates of k are in the reciprocal axes of the conventional cell.", "The remaining notes are on the crystal's structure and ground state.", "In our tests on oxides, the gap in r²SCAN with a U missed measured ones by 0.5 eV on average, and was about as often too wide as too narrow.", "r²SCAN+U can choose the wrong magnetic order, or give one to a crystal that really has none."], "caution": "Some of these results are doubtful; see the notes after them.", "values": {"electron_mass_mₑ": 6.3, "electron_masses_by_direction_mₑ": {"along a": 2.2, "at 2° from the normal to the ac plane": 37, "at 18° from c": "over 50"}, "electron_density_of_states_mass_mₑ": 7.5, "effective_density_of_conduction_states_at_300_K_per_cm3": 5.1e+20, "conduction_bottom_at": "zone-boundary point k = (0, 0.5, 0)", "distance_to_the_next_conduction_band_of_its_spin_eV": 0.09, "distance_to_the_conduction_bottom_of_the_other_spin_eV": 1.28, "hole_mass_mₑ": 6.5, "hole_masses_by_direction_mₑ": {"at 14° from c": 4.0, "at 14° from the normal to the bc plane": 6.8, "at 16° from b": 16}, "hole_density_of_states_mass_mₑ": 5.0, "effective_density_of_valence_states_at_300_K_per_cm3": 2.8e+20, "valence_top_at": "zone-boundary point k = (0.5, 0, 0)", "distance_to_the_next_valence_band_of_its_spin_eV": 0.15, "distance_to_the_valence_top_of_the_other_spin_eV": 1.86}, "structure": {"cell": {"a": 5.157, "b": 5.307, "c": 7.282, "alpha": 106.8, "beta": 108.91, "gamma": 97.96}, "sites": [["Li", "2i", 0.268, 0.6173, 0.1886], ["V", "1a", 0, 0, 0], ["V", "1b", 0, 0, 0.5], ["P", "2i", 0.3217, 0.6403, 0.7648], ["O", "2i", 0.1236, 0.6623, 0.8878], ["O", "2i", 0.2487, 0.7847, 0.6096], ["O", "2i", 0.3101, 0.3405, 0.6581], ["O", "2i", 0.3685, 0.2424, 0.0782], ["F", "2i", 0.1357, 0.9297, 0.2649]], "relaxed_in": "r²SCAN+U (U = 1 eV on V)", "starting_structure": "a calculated one from the Materials Project"}, "ground_state": {"method": "r²SCAN+U", "program": "dft", "energy_above_hull_meV_per_atom": 0, "magnetic_order": "ferromagnetic", "kind_of_order_is_decided_in_this_method": false}, "notes_on_the_results": {"notes": ["Electrons, whose edge lies at the zone-boundary point k = (0, 0.5, 0): 2.24 mₑ along a, 37.2 at 2° from the normal to the ac plane and 240 at 18° from c, with a harmonic mean of 6.27. Their density-of-states mass, that of one band with both spins which would hold as many carriers as all their valleys do, is 7.46 mₑ. At the edge's own wavevector, the next band of its spin lies 0.52 eV higher. Among the states within 0.1 eV of the edge, that vertical distance falls to about 0.09 eV. The other spin's edge lies about 1.28 eV higher.", "The gap of these bands, 1.37 eV, is well under HSE06's, 3.10, but HSE06 can overstate the gaps of such compounds, so either may be the nearer.", "The remaining notes are on the crystal's structure and ground state.", "The magnetic order is undecided, since the lowest states are too close to rank with confidence.", "The gap depends on the order: in r²SCAN+U and on the same k-points, another state, with opposed spins and no net moment, has a gap that is 0.29 eV wider."], "on_the_method": {"known_error": "We have no test on magnets or on bands as narrow as its electrons' and holes', whose masses depend strongly on the functional and the U, and whose real carriers often hop as small polarons."}}, "run_times": {"this_property": ["r²SCAN+U single point with band energies, 5 runs (16 atoms, 240 k-points, spin-polarised): from 13 s (bands at 1 k-point) to 31 s (bands at 320 k-points) on 16 vCPUs (AMD EPYC), summing to 1.9 min.", "BoltzTraP2, band interpolation and Boltzmann transport (16 atoms, 5 bands, 423 irreducible k-points): 5 s on 4 vCPUs (Intel Xeon).", "Together these used 30 vCPU-minutes."]}}